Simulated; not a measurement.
{"formula": "MgSe", "space_group": "P6_3mc", "property": "large polarons", "method": {"name": "r²SCAN+rVV10, by Fröhlich's model and Feynman's solution of it, from the band masses, the Born charges and the vibrations at Γ, with the response to a field in r²SCAN", "program": "dft", "known_error": "In our tests on six simple semiconductors and halides, the electrons' coupling lay within 20% of the value that follows from measurements in five (listed by Devreese, arXiv:cond-mat/0004497) and was half of it in CuCl (whose measured phonon we took from memory), and holes, edges of d or f bands and compounds of Pb, Bi or Po weren't tested."}, "notes": ["Spin–orbit coupling is left out. Where an edge is made of the levels of Se, other than s levels, it can change that carrier's mass severalfold, and the other values change with the mass.", "Masses are in electron masses, at the polar phonons' energy from each band edge, and α is the Fröhlich coupling. The model leaves out short-range forces, which can trap a carrier whatever its α.", "The remaining notes are on the crystal's structure and ground state.", "A real form can lie above another if it is made at high pressure or temperature. DFT can also misrank two forms, as r²SCAN puts rutile above anatase, and hcp Co above bcc.", "The gap in r²SCAN+rVV10 is typically 20 to 30% too narrow, by our tests."], "structure": {"cell": {"a": 4.208, "c": 6.791}, "sites": [["Mg", "2b", "1/3", "2/3", 0], ["Se", "2b", "1/3", "2/3", 0.3787]], "relaxed_in": "r²SCAN+rVV10", "starting_structure": "a calculated one from the Materials Project"}, "values": {"electron_frohlich_coupling": 0.711, "electron_polaron_binding_meV": 31, "electron_polaron_mass_m_e": 0.25, "hole_frohlich_coupling": 1.69, "hole_polaron_binding_meV": 74, "hole_polaron_mass_m_e": 1.7, "mean_longitudinal_polar_phonon_meV": 43}, "ground_state": {"method": "r²SCAN+rVV10", "program": "dft", "energy_above_hull_meV_per_atom": 19, "magnetic_order": "none"}, "notes_on_the_results": {"notes": ["ε∞ is 4.24 and ε₀ is 6.66, and 1/ε∞ − 1/ε₀, as a mean over directions, is 0.0859. The longitudinal polar modes that screen most lie at about 43 meV.", "Electrons, at Γ: the conductivity mass is 0.22, and α uses ⟨√m⟩² = 0.21. Summed over the polar modes, α is 0.71, and with a mean phonon of 43 meV the length √(ħ/2mω) is 20.4 Å. The polaron is bound by 30.7 meV, and its mass is 0.25.", "Holes, at Γ: the conductivity mass is 1.1, and α uses ⟨√m⟩² = 1.2. Summed over the polar modes, α is 1.69, and with a mean phonon of 43 meV the length √(ħ/2mω) is 8.5 Å. The polaron is bound by 74.0 meV, and its mass is 1.7. With the band's anisotropy, the coupling adds to the polaron's mass, to first order, as α = 2.39 would in a round band. By direction and band, the masses run from about 0.22 to 2.9 or more, so one mass stands for them only roughly. The band is no ellipsoid, and by a rough estimate its warping could change the polaron's mass by a tenth to a fifth.", "Each band within 0.12 eV of an edge is calculated out to 0.4 Å⁻¹ from it, and interpolated smoothly between the calculated directions. The conductivity mass is from the carriers' mean squared speed in those bands, by Boltzmann's weights. Their kT is set to two fifths of the phonons' energy, so that a parabolic band's current would be carried at that energy.", "For the coupling and the range of masses, a band is taken as a parabola in each direction, which understates α and the polaron's mass where it flattens further out. Where it doesn't reach the phonons' energy, the parabola is fitted where it comes nearest to that, and is rough. In the coupling, a split-off band counts by its Boltzmann factor at 300 K, or is left out if it's over 0.04 eV away and flat in some direction. A polaron's mass is the conductivity mass times the factor that Feynman's whole solution gives for the ellipsoid that best fits its band.", "The remaining notes are on the crystal's structure and ground state.", "The crystal lies 19 meV per atom above another structure of this formula, a measured one (COD 9008673) in space group Fm-3m."]}, "run_times": {"this_property": ["r²SCAN+rVV10 finite-difference Γ-point phonons with their ground state (4 atoms, 144 k-points): 52 s on 4 vCPUs (AMD EPYC).", "r²SCAN DFPT permittivity and Born charges with their ground state (4 atoms, 144 k-points, 144-point k-mesh for the field's response in a reduced basis): 90 s on 4 vCPUs (Intel Xeon).", "r²SCAN+rVV10 single point with band energies (4 atoms, 144 k-points, bands at 42 k-points): 13 s on 4 vCPUs (AMD EPYC).", "Together these used 10 vCPU-minutes."]}}